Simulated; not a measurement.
{"formula": "RbFe(SO4)2", "space_group": "P-3", "property": "infrared spectrum", "method": {"name": "r²SCAN+U (U = 2.5 eV on Fe), from the harmonic vibrations at Γ and the Born charges, with those charges from Berry phases, and with the electronic permittivity in HSE06", "program": "dft", "known_error": "In our tests of r²SCAN on 200 measured infrared and Raman lines of 41 crystals, half of the frequencies were within 1.6% and nine in ten within 7%, soft ones worst, but no intensity was compared with a measurement; none of those tests was on a magnet."}, "notes": ["In our tests HSE06's electronic permittivity was 5% below the measured one in MnO, and 7 to 25% below PBEsol+U's in four oxides.", "By symmetry, the optical modes are 5Ag + 5Eg, seen in Raman spectra alone; and 6Au + 6Eu, seen in infrared spectra alone.", "Only a few kinds of bond are examined in naming a mode's motion, so it may also stretch others.", "The magnetic order has less symmetry than the atoms, and the modes are averaged over its domains, so any splitting that it causes is left out.", "The lines are at their harmonic, transverse frequencies. Stability away from Γ wasn't calculated. Intensities are areas, averaged over directions and for a mole of the formula as it's written. A relative one has the largest as 100, and is null where symmetry forbids the line. Brackets give the direction of the field that is absorbed. Only the main shares of the kinetic energy are given.", "The remaining notes are on the crystal's structure and ground state.", "In our tests on oxides, the gap in r²SCAN with a U missed measured ones by 0.5 eV on average, and was about as often too wide as too narrow.", "r²SCAN+U can choose the wrong magnetic order, or give one to a crystal that really has none."], "values": {"infrared_active_lines": 12, "strongest_line_cm-1": 1030, "its_intensity_km_per_mol": 5768, "total_intensity_km_per_mol": 9979, "highest_polar_longitudinal_frequency_cm-1": 1275, "lines": [{"frequency_cm-1": 73, "symmetry": "Eu (⊥ c)", "relative_intensity": 0, "raman_active": false, "kinetic_energy": "Rb 67%, O 20%"}, {"frequency_cm-1": 73, "symmetry": "Au (∥ c)", "relative_intensity": 1, "raman_active": false, "kinetic_energy": "Rb 73%, O 17%"}, {"frequency_cm-1": 109, "symmetry": "Eg", "relative_intensity": null, "raman_active": true, "kinetic_energy": "O 89%", "motion": "turns SO₄ groups"}, {"frequency_cm-1": 144, "symmetry": "Eu (⊥ c)", "relative_intensity": 0, "raman_active": false, "kinetic_energy": "O 85%", "motion": "turns SO₄ groups"}, {"frequency_cm-1": 183, "symmetry": "Eg", "relative_intensity": null, "raman_active": true, "kinetic_energy": "O 82%, S 18%", "motion": "shifts SO₄ groups"}, {"frequency_cm-1": 185, "symmetry": "Ag", "relative_intensity": null, "raman_active": true, "kinetic_energy": "O 75%, S 25%", "motion": "shifts SO₄ groups"}, {"frequency_cm-1": 211, "symmetry": "Au (∥ c)", "relative_intensity": 0, "raman_active": false, "kinetic_energy": "O 78%, Fe 21%", "motion": "turns SO₄ groups"}, {"frequency_cm-1": 245, "symmetry": "Eu (⊥ c)", "relative_intensity": 24, "raman_active": false, "kinetic_energy": "Fe 64%, O 32%"}, {"frequency_cm-1": 306, "symmetry": "Ag", "relative_intensity": null, "raman_active": true, "kinetic_energy": "O 88%", "motion": "turns SO₄ groups"}, {"frequency_cm-1": 376, "symmetry": "Au (∥ c)", "relative_intensity": 4, "raman_active": false, "kinetic_energy": "Fe 59%, O 35%", "motion": "stretches Fe–O"}, {"frequency_cm-1": 435, "symmetry": "Eu (⊥ c)", "relative_intensity": 3, "raman_active": false, "kinetic_energy": "O 98%", "motion": "bends SO₄ groups"}, {"frequency_cm-1": 450, "symmetry": "Eg", "relative_intensity": null, "raman_active": true, "kinetic_energy": "O 99%", "motion": "bends SO₄ groups"}, {"frequency_cm-1": 565, "symmetry": "Au (∥ c)", "relative_intensity": 3, "raman_active": false, "kinetic_energy": "O 76%, S 24%", "motion": "bends SO₄ groups"}, {"frequency_cm-1": 578, "symmetry": "Ag", "relative_intensity": null, "raman_active": true, "kinetic_energy": "O 81%, S 19%", "motion": "bends SO₄ groups"}, {"frequency_cm-1": 628, "symmetry": "Eg", "relative_intensity": null, "raman_active": true, "kinetic_energy": "O 71%, S 29%", "motion": "bends SO₄ groups"}, {"frequency_cm-1": 641, "symmetry": "Eu (⊥ c)", "relative_intensity": 5, "raman_active": false, "kinetic_energy": "O 68%, S 29%", "motion": "bends SO₄ groups"}, {"frequency_cm-1": 1019, "symmetry": "Au (∥ c)", "relative_intensity": 4, "raman_active": false, "kinetic_energy": "O 98%", "motion": "stretches S–O symmetrically"}, {"frequency_cm-1": 1027, "symmetry": "Eg", "relative_intensity": null, "raman_active": true, "kinetic_energy": "O 59%, S 41%", "motion": "stretches S–O antisymmetrically"}, {"frequency_cm-1": 1030, "symmetry": "Eu (⊥ c)", "relative_intensity": 100, "raman_active": false, "kinetic_energy": "O 59%, S 40%", "motion": "stretches S–O antisymmetrically"}, {"frequency_cm-1": 1033, "symmetry": "Ag", "relative_intensity": null, "raman_active": true, "kinetic_energy": "O 100%", "motion": "stretches S–O symmetrically"}, {"frequency_cm-1": 1194, "symmetry": "Au (∥ c)", "relative_intensity": 28, "raman_active": false, "kinetic_energy": "O 57%, S 43%", "motion": "stretches S–O antisymmetrically"}, {"frequency_cm-1": 1273, "symmetry": "Ag", "relative_intensity": null, "raman_active": true, "kinetic_energy": "O 56%, S 44%", "motion": "stretches S–O antisymmetrically"}]}, "structure": {"cell": {"a": 4.871, "c": 8.328}, "sites": [["Rb", "1a", 0, 0, 0], ["Fe", "1b", 0, 0, 0.5], ["S", "2d", "1/3", "2/3", 0.2964], ["O", "2d", "1/3", "2/3", 0.1222], ["O", "6g", 0.0703, 0.36, 0.3569]], "relaxed_in": "r²SCAN+U (U = 2.5 eV on Fe)", "starting_structure": "a calculated one from the Materials Cloud three-dimensional crystals database, as copied in the data set Massive Atomic Diversity"}, "ground_state": {"method": "r²SCAN+U", "program": "dft", "energy_above_hull_meV_per_atom": 0, "magnetic_order": "antiferromagnetic"}, "notes_on_the_results": {"notes": ["The Born charges, as means over directions and each element's atoms, are 1.30 for Rb, 3.90 for Fe, 4.19 for S and −1.70 for O. A line's dipole needn't follow from the mean Born charges, since their principal values run from 3.02 to 4.34 for Fe and from −3.36 to −0.88 for O."]}, "run_times": {"this_property": ["r²SCAN+U finite-difference Γ-point phonons with their ground state (24 atoms, 48 k-points, spin-polarised): 12 min on 16 vCPUs (AMD EPYC).", "r²SCAN+U single point with Berry-phase polarisation, 37 runs (24 atoms, 96 k-points, spin-polarised): 23 to 58 s each on 16 vCPUs (AMD EPYC), summing to 22 min.", "HSE06 single point (24 atoms, 16 k-points, spin-polarised): 44 s on 16 vCPUs (AMD EPYC).", "HSE06 DFPT permittivity and Born charges with their ground state (24 atoms, 16 k-points, further k-points of its own for the field's response, spin-polarised): 5.0 min on 32 vCPUs (AMD EPYC).", "Together these used 12 vCPU-hours."]}}